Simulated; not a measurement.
{"formula": "CoCuAs", "space_group": "P4/nmm", "property": "relaxed structure and formation energy", "method": {"name": "r²SCAN", "program": "dft", "known_error": "On magnetic metals in our tests, it missed measured formation enthalpies by 0.08 eV per atom and volumes by 2% on average. Its competing phases and elements may have used any of our builds. Put on one zero, their energies agreed within 0.13 meV per atom in nine of ten, but about one magnetic run in fifty ended in another state."}, "notes": ["A learned potential took the relaxation's first steps, and DFT finished it. No distortion of lower symmetry was looked for, except any that an order of spins or orbitals brings, so the crystal may be unstable against one.", "The hull is built from a list of measured and predicted phases of these elements, in the same method. Most of those were relaxed by a learned potential and then loosely by DFT, which in a few left the potential's cell as it was.", "In our tests the cohesive energies of 22 transition metals missed by 0.4 eV per atom on average, and a compound carries its elements' errors in proportion.", "The states at the Fermi level are averaged over about 0.1 eV.", "Our list of phases has no other structure of this formula, so none was compared.", "r²SCAN puts the magnetic metals Cr, Fe and Co too low in energy beside many of their compounds, so one that has been made can seem unstable, most of all where that element is among its competing phases. In our tests, the formation energies of CoSb, Co₂P, Zr₂Co, HfCo₂, FeGe, FeSi and Cr₃Si lay about 0.1 to 0.2 eV per atom above measured ones, but those of Pt's alloys with Cr or Fe (CrPt₃, FePt, FePt₃ and Fe₃Pt) lay about as far below.", "r²SCAN can give a metal moments that are too large, or that the real one lacks, and can choose the wrong order."], "values": {"formation_energy_eV_per_atom": -0.041, "energy_above_hull_meV_per_atom": 97, "cohesive_energy_eV_per_atom": 3.87, "band_gap_eV": 0.0, "states_at_fermi_level_per_eV_per_atom": 0.61, "unenhanced_sommerfeld_coefficient_mJ_per_K2_per_mol_of_atoms": 1.44, "density_g_per_cm3": 8.35, "volume_Å3_per_atom": 13.09, "magnetic_order": "ferromagnetic", "kind_of_order_is_decided_in_this_method": true, "net_moment_μB_per_formula_unit": 0.58, "dimensions_of_bonding": 3, "is_polar": false, "nearest_neighbours_Å": {"Co–As": 2.35, "Cu–As": 2.4}, "neighbours": {"Co": "4 As at 2.35 Å, 4 Cu at 2.58 Å and 4 Co at 2.65 Å [CoAs₄ tetrahedron, angles 105 to 112°]", "Cu": "5 As (1 at 2.40 and 4 at 2.67 Å) and 4 Co at 2.58 Å [1 more As at 3.21 Å]", "As": "4 Co at 2.35 Å and 5 Cu (1 at 2.40 and 4 at 2.67 Å)"}, "shortest_distances_of_other_pairs_Å": {"Cu–Cu": 3.35}, "lowest_mixture_of_other_formulas": [{"formula": "CoAs2", "space_group": "P2_1/c", "share_of_atoms": 0.5, "formation_energy_eV_per_atom": -0.277, "structure_is_from": "the Materials Project"}, {"formula": "Cu", "share_of_atoms": 0.333}, {"formula": "Co", "share_of_atoms": 0.167}], "energy_above_that_mixture_meV_per_atom": 97}, "structure": {"origin_choice": 2, "cell": {"a": 3.743, "c": 5.608}, "sites": [["Co", "2a", 0.75, 0.25, 0], ["Cu", "2c", 0.25, 0.25, 0.3174], ["As", "2c", 0.25, 0.25, 0.7452]], "relaxed_in": "r²SCAN", "before_relaxation": {"source": "a calculated one from the Alexandria database", "space_group": "P4/nmm", "origin_choice": 2, "cell": {"a": 3.754, "c": 5.712}, "sites": [["Co", "2a", 0.75, 0.25, 0], ["Cu", "2c", 0.25, 0.25, 0.3191], ["As", "2c", 0.25, 0.25, 0.7429]]}}, "notes_on_the_results": {"notes": ["Through its 4 As, Co shares edges with 4 Co and 4 Cu, and corners with 4 Co (Co–As–Co 105°) and 12 Cu. Through its 5 As, Cu shares edges with 4 Co and 8 Cu, and corners with 12 Co and 4 Cu (Cu–As–Cu 165°).", "The formation energy is relative to ferromagnetic fcc Co (lower in r²SCAN than its usual form), fcc Cu and black As (not its usual form)."]}, "run_times": {"relaxation_and_ground_state": ["The learned potential PET-OMat, first guess at the structure, which DFT may not use (6 atoms): 10 s on 4 vCPUs (AMD EPYC).", "r²SCAN single point, 7 runs: from 5 s (6 atoms, 576 k-points, light settings) to 53 s (6 atoms, 1,210 k-points, spin-polarised) on 4 vCPUs, summing to 2.4 min.", "r²SCAN single point, 8 runs (spin-polarised): from 7 s (12 atoms, 288 k-points, light settings) to 63 s (24 atoms, 400 k-points) on 16 vCPUs, summing to 3.4 min.", "r²SCAN relaxation, 5 runs (spin-polarised): from 10 s (6 atoms, 490 k-points, 6 steps) to 73 s (24 atoms, 400 k-points, 4 steps) on 16 vCPUs, summing to 2.5 min.", "r²SCAN single point, 2 runs (spin-polarised, light settings): 39 s (6 atoms, 576 k-points) and 2.8 min (12 atoms, 288 k-points) on 4 vCPUs (AMD EPYC).", "r²SCAN single point with band energies (6 atoms, 1,600 k-points, bands at 260 k-points, spin-polarised): 9 s on 16 vCPUs (AMD EPYC).", "Together these used 2.0 vCPU-hours."]}}